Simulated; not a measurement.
{"formula": "Ag3AsS3", "space_group": "R3c", "property": "relaxed structure and formation energy", "method": {"name": "r²SCAN", "program": "dft", "known_error": "On compounds other than oxides and halides in our tests, it missed measured formation enthalpies by 0.06 eV per atom and volumes by 1.6% on average. Its competing phases and elements may have used any of our builds. Put on one zero, their energies agreed within 0.13 meV per atom in nine of ten, but about one magnetic run in fifty ended in another state."}, "notes": ["The hull is built from a list of measured and predicted phases of these elements, in the same method. Most of those were relaxed by a learned potential and then loosely by DFT, which in a few left the potential's cell as it was.", "In our tests the cohesive energies of 22 transition metals missed by 0.4 eV per atom on average, and a compound carries its elements' errors in proportion.", "The formation energy is relative to fcc Ag, black As (not its usual form) and orthorhombic S₈.", "r²SCAN puts Cu's and Ag's filled d levels too high, so such a compound's gap is typically 0.6 to 1.1 eV too narrow, and can close."], "caution": "Some of these results are doubtful; see the notes after them.", "structure": {"cell": {"a": 10.733, "c": 9.138}, "sites": [["Ag", "18b", 0.0374, 0.4135, 0], ["As", "6a", 0, 0, 0.1167], ["S", "18b", 0.2155, 0.0996, 0.9971]], "relaxed_in": "r²SCAN", "before_relaxation": {"source": "a measured one from the Crystallography Open Database", "space_group": "R3c", "cell": {"a": 10.825, "c": 8.704}, "sites": [["Ag", "18b", 0.0298, 0.4229, 0], ["As", "6a", 0, 0, 0.1022], ["S", "18b", 0.2127, 0.0925, 0.9782]]}}, "values": {"formation_energy_eV_per_atom": -0.166, "energy_above_hull_meV_per_atom": 0, "cohesive_energy_eV_per_atom": 3.07, "band_gap_eV": 1.34, "gap_is_direct": false, "least_direct_gap_eV": 1.87, "density_g_per_cm3": 5.41, "volume_Å3_per_atom": 21.71, "magnetic_order": "none", "dimensions_of_bonding": 3, "is_polar": true, "nearest_neighbours_Å": {"As–S": 2.28, "Ag–S": 2.44}, "neighbours": {"Ag": "3 S (1 at 2.44, 1 at 2.45 and 1 at 2.77 Å, the nearest two 164° apart) [AgS₃, flat, with angles of 96, 99 and 164°]", "As": "3 S at 2.28 Å [AsS₃ trigonal pyramid]", "S": "1 As at 2.28 Å and 3 Ag (1 at 2.44, 1 at 2.45 and 1 at 2.77 Å)"}, "shortest_distances_of_other_pairs_Å": {"Ag–Ag": 3.31}, "lowest_mixture_of_other_formulas": [{"formula": "Ag7AsS6", "space_group": "P2_13", "share_of_atoms": 0.5, "formation_energy_eV_per_atom": -0.151, "structure_is_from": "the Materials Project"}, {"formula": "Ag2AsS2", "space_group": "Pc", "share_of_atoms": 0.357, "formation_energy_eV_per_atom": -0.164, "structure_is_from": "the Materials Project"}, {"formula": "AgAsS2", "space_group": "R-3", "share_of_atoms": 0.143, "formation_energy_eV_per_atom": -0.177, "structure_is_from": "the Materials Project"}], "energy_above_that_mixture_meV_per_atom": -6}, "measured": ["Measured at 300 K: a = 10.825 Å and c = 8.704 Å (Allen, Phase Transitions, 1985; COD 9009993). The relaxed volume is 3.2% larger. In the measured cell, the relaxed fractional coordinates put every atom within 0.19 Å of its measured place.", "The measured enthalpy of formation is −0.165 eV per atom, by high-temperature calorimetry, taken here to be of the form with space group R3c (quoted by Kidari, thesis, 2023).", "The measured optical gap is 2.01 eV, with the transitions taken as indirect, at an unstated temperature, from a Tauc plot, taken here to be of the form with space group R3c (Rudysh et al., Physics and Chemistry of Solid State, 2023).", "The measured hardness is 1.01 GPa, a Vickers hardness, under 0.2 N, on the basal face, by microhardness testing, on a single crystal (Sveshnikova et al., 1971).", "The measured standard entropy is 43.39 J/(K·mol of atoms), at 298 K (assessed by Robie and Hemingway, U.S. Geological Survey Bulletin 2131, 1995).", "The measured highest infrared-active phonon that isn't an LO mode is 364 cm⁻¹, at liquid-nitrogen temperature, by infrared spectroscopy, on a powder in a CsI pellet (Soptrajanov et al., Neues Jahrbuch für Mineralogie, Abhandlungen, 1993).", "The measured static permittivity is 22, along c, with the space-charge layer's share taken off, by capacitance measurements, on a single crystal (Byer and Bobb, Journal of Applied Physics, 1974).", "The measured refractive index is 2.518, for light of 4,620 nm polarised along c (quoted by Durvasula and Murarka, GACIAC HB-84-01, 1984).", "The measured refractive index is 2.732, for light of 4,620 nm polarised in the basal plane (quoted by Durvasula and Murarka, GACIAC HB-84-01, 1984).", "A measured enthalpy of formation is usually for about 298 K, and from the elements in their standard states. It includes zero-point motion and the heat that the compound and its elements take up from 0 K, which a calculated formation energy leaves out.", "Measured: band gap 2.0 eV (approximate).", "Measured: density 5.57 g/cm³ (proustite).", "Measured: density 5.53 g/cm³.", "Measured: formation enthalpy -111 kJ/mol (by high-temperature calorimetry).", "Measured: formation enthalpy -121.4 kJ/mol (powder, 298 K, EMF with solid electrolyte).", "Measured: formation enthalpy -111.3 kJ/mol (powder, 298 K, high-temperature reaction calorimetry).", "Measured: smallest direct gap 2.17 eV (optical absorption).", "Measured: volume 21.03 Å³/atom (300 K, diffraction)."], "notes_on_the_results": {"notes": ["DFT reaches this structure both by itself and after a learned potential has taken the relaxation's first steps. No distortion of lower symmetry was looked for, except any that an order of spins or orbitals brings, so the crystal may be unstable against one.", "In a separate calculation of its elastic constants at 0 K, a strain lowered the structure's energy, so it came out mechanically unstable. These values are for it undistorted.", "Through its 3 S, Ag shares corners with 6 Ag (Ag–S–Ag 85 to 126°) and 3 As. Through its 3 S, As shares corners with 9 Ag.", "Another structure of this formula, a measured one (COD 9007500) in space group C2/c, lies 5 meV per atom below the crystal, which counts as a tie, and has nearly the same volume.", "The relaxed crystal is itself among the listed phases, one from the Materials Project, and the Materials Project or the COD lists a sample in its space group.", "No moments survive from a start with parallel spins.", "The band gap is indirect, from Γ to the zone-boundary point k = (0.5, 0.5, 0). The least direct gap lies at a point near k = (0, 0, 0.55). Here k is in the reciprocal axes of the conventional cell."]}, "run_times": {"relaxation_and_ground_state": ["r²SCAN single point, 3 runs (14 atoms): from 20 s (144 k-points) to 27 s (54 k-points, spin-polarised) on 4 vCPUs (AMD EPYC), summing to 72 s.", "r²SCAN relaxation, 2 runs (14 atoms): 15 s (3×3×3 k-mesh, 5 steps) and 28 s (54 k-points, 6 steps) on 4 vCPUs (AMD EPYC).", "r²SCAN single point with band energies, 2 runs (14 atoms, 54 k-points): 15 s (bands at 15 k-points) and 24 s (bands at 39 k-points) on 4 vCPUs (AMD EPYC).", "Together these used 10 vCPU-minutes."]}}